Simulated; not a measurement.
{"formula": "SrVOSe2", "space_group": "C2/m", "property": "magnetic moments under pressure", "method": {"name": "r²SCAN, from cells of slightly less and more volume with the shape and atoms relaxed, at 0 K", "program": "dft", "known_error": "In our tests of r²SCAN on three strongly magnetic metals, the net moment's fall with pressure was within 12% of the measured one in two of them, but three times too small in YFe₂, and in 29 crystals whose d ln m/d ln V was 1 or more, another meta-GGA found no magnetic order in half, and typically differed by a factor of two in the rest."}, "notes": ["The remaining notes are on the crystal's structure and ground state.", "Without a U, r²SCAN can turn an insulating sulfide or selenide with moments into a metal, as r²SCAN did GaV₄S₈ in our tests, though most such metals had no gap in HSE06 either.", "r²SCAN can give a metal moments that are too large, or that the real one lacks, and can choose the wrong order."], "caution": "Some of these results are doubtful; see the notes after them.", "values": {"log_moment_slope_with_log_volume": 0.72, "hydrostatic_bulk_modulus_GPa": 73.2}, "structure": {"cell": {"a": 11.821, "b": 3.844, "c": 8.598, "beta": 90}, "sites": [["Sr", "4i", 0.2303, 0, 0.6944], ["V", "2a", 0, 0, 0], ["V", "2d", 0, 0.5, 0.5], ["O", "4i", 0.3537, 0, 0.4488], ["Se", "4i", 0.0467, 0, 0.2968], ["Se", "4i", 0.3651, 0, 0.0358]], "relaxed_in": "r²SCAN", "starting_structure": "a calculated one, made by putting other elements into a structure from the Materials Project or the Crystallography Open Database and relaxing it with the learned potential PET-OMat"}, "ground_state": {"method": "r²SCAN", "program": "dft", "energy_above_hull_meV_per_atom": 98, "magnetic_order": "ferromagnetic", "kind_of_order_is_decided_in_this_method": false}, "notes_on_the_results": {"notes": ["With 2% less and more volume (steps of 0.02 in ln V), and the shape and atoms relaxed, in the same magnetic order, the pressure changes by +1.54 and −1.39 GPa, which is a bulk modulus of 73.2 GPa. Each 1% of volume changes a by 0.31%, b by 0.34% and c by 0.35%, and the angles too.", "The integral of the spin density's size, which is 0.36 μB per atom, changes by −1.45% when squeezed and by +1.44% when stretched, so d ln m/d ln V is 0.72. The net moment changes by −0.005 and +0.009 μB per formula unit.", "Its elastic constants didn't settle whether the structure is mechanically stable, and these results are for it with its symmetry kept.", "The remaining notes are on the crystal's structure and ground state.", "The magnetic order is undecided, since the lowest states are too close to rank with confidence."]}, "run_times": {"this_property": ["r²SCAN relaxation in a fixed cell, 9 runs (10 atoms, 432 k-points, spin-polarised): from 37 s (2 steps) to 82 s (5 steps) on 16 vCPUs (AMD EPYC), summing to 8.3 min."]}}